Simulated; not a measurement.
{"formula": "SmB2C2", "space_group": "P4/mbm", "property": "electric field gradients and quadrupole couplings", "method": {"name": "r²SCAN", "program": "our DFT code", "known_error": "In our tests on 74 crystals, 83 quadrupole couplings of various elements lay typically 10% from the measured ones, and within 25% four times in five, though small ones can be far off."}, "notes": ["The gradients are for atoms at rest. Vzz is the tensor's principal value of largest size. A coupling is the size of eQVzz/h, for the isotope's tabulated quadrupole moment Q (Stone, IAEA, INDC(NDS)-0833, 2021).", "In our tests on five metals of lanthanides with 4f in the core, each relaxed in both codes, our DFT code's and VASP's gradients at atoms other than the lanthanide and Pt differed by up to a quarter, and small ones and their asymmetries by more.", "Any hyperfine field from the 4f moments of Sm is left out.", "The remaining notes are on the crystal's structure and ground state.", "Sm is calculated as trivalent, with its 4f electrons held in the core, so their moment and levels are left out. Its PAW file is pslibrary's, regenerated with an added f projector that was set by agreement with VASP."], "caution": "Some of these results are doubtful; see the notes after them.", "values": {"sites": {"Sm": {"Vzz_1e21_V_per_m2": null}, "B": {"Vzz_1e21_V_per_m2": 1.55, "asymmetry": 0.24, "Vzz_axis": "along c", "isotope": "11B", "quadrupole_coupling_size_MHz": 1.52, "highest_NQR_line_MHz": 0.768}, "C": {"Vzz_1e21_V_per_m2": 2.0, "asymmetry": 0.17}}}, "structure": {"cell": {"a": 5.364, "c": 3.72}, "sites": [["Sm", "2a", 0, 0, 0], ["B", "4h", 0.1373, 0.6373, 0.5], ["C", "4h", 0.3387, 0.8387, 0.5]], "relaxed_in": "r²SCAN", "starting_structure": "a calculated one from the Materials Project"}, "ground_state": {"method": "r²SCAN", "program": "our DFT code", "energy_above_hull_meV_per_atom": 0, "magnetic_order_without_4f_moments": "none"}, "notes_on_the_results": {"notes": ["In 10²¹ V/m², Vzz comes out as −0.58 (asymmetry 0.00) at Sm. That isn't given as a value, since the 4f electrons are frozen as a round shell, which leaves out their own gradient.", "By Löwdin's projections, B's p orbital along the axis of Vzz holds 0.75 electrons, and the two across it 0.80 each on average. These counts move charge from anions to cations, so they compare only between sites with like neighbours, and to about 0.03 electron. In our tests an imbalance of under 0.2 electron followed the gradient poorly.", "At C, a coarser mesh of k-points may change the gradient by up to a quarter, or by 0.04 × 10²¹ V/m² where it is small."]}, "run_times": {"this_property": ["Our DFT code, r²SCAN single point with electric field gradients (10 atoms, 3,630 k-points): 5 s on 16 vCPUs (AMD EPYC).", "Our DFT code, r²SCAN single point with electric field gradients (10 atoms, 1,764 k-points): 10 s on 4 vCPUs (AMD EPYC).", "Our DFT code, r²SCAN single point (10 atoms, 800 k-points): 11 s on 4 vCPUs (AMD EPYC).", "Together these used 2.7 vCPU-minutes."]}}